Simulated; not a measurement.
{"formula": "Li6Mn5O10", "space_group": "Cm", "property": "Bader charges", "method": {"name": "r²SCAN+U (U = 1.7 eV on Mn), with Bader's analysis of the density", "program": "our DFT code", "known_error": "In our tests on over 100 crystals, our DFT code's and VASP's mean charges of an element differed by 0.01 e in the median, and by about 0.3 e at most, in perchlorates, where our DFT code's match a calculation with all the electrons."}, "notes": ["Sites are numbered by element in the order of the structure's list, and are given only where an element's atoms differ by 0.05 e or more.", "A Bader charge is not an oxidation state: in a salt it's usually smaller, and in an alloy it also counts how the atoms share the space.", "Our own script averages the atoms' charges, and gives any maximum of the density on a bond between two like atoms of a non-metal or metalloid to those atoms.", "The remaining notes are on the crystal's structure and ground state.", "In our tests on oxides, the gap in r²SCAN with a U missed measured ones by 0.5 eV on average, and was about as often too wide as too narrow.", "r²SCAN+U can choose the wrong magnetic order, or give one to a crystal that really has none."], "caution": "The crystal's structure or ground state is in some doubt; see the notes after the results.", "structure": {"cell": {"a": 5.629, "b": 14.522, "c": 5.109, "beta": 92.55}, "sites": [["Li", "4b", 0, 0.0919, 0], ["Li", "4b", 0.1014, 0.3986, 0.8208], ["Li", "4b", 0.1601, 0.2161, 0.8057], ["Mn", "2a", 0.8439, 0, 0.4346], ["Mn", "4b", 0.3305, 0.2963, 0.382], ["Mn", "4b", 0.3486, 0.098, 0.3719], ["O", "2a", 0.1772, 0, 0.1911], ["O", "2a", 0.4823, 0, 0.593], ["O", "4b", 0.1841, 0.1934, 0.1764], ["O", "4b", 0.197, 0.392, 0.1742], ["O", "4b", 0.4416, 0.3807, 0.6486], ["O", "4b", 0.4522, 0.1963, 0.6058]], "relaxed_in": "r²SCAN+U (U = 1.7 eV on Mn)", "starting_structure": "a calculated one from the Materials Project"}, "values": {"mean_charges_e": {"Li": 0.89, "Mn": 1.71, "O": -1.39}, "charges_of_unlike_sites_e": {"Mn1": 1.49, "Mn2": 1.77, "Mn3": 1.76, "O1": -1.37, "O2": -1.36, "O3": -1.35, "O4": -1.4, "O5": -1.44, "O6": -1.39}, "mean_basin_volumes_Å3": {"Li": 3.0, "Mn": 8.7, "O": 14.7}}, "ground_state": {"method": "r²SCAN+U", "program": "our DFT code", "energy_above_hull_meV_per_atom": 58, "magnetic_order": "antiferromagnetic"}, "notes_on_the_results": {"notes": ["The remaining notes are on the crystal's structure and ground state.", "In its magnetic order, a distortion strains the crystal by up to 0.2% and shifts atoms by up to 0.02 Å, which is averaged out in the structure that is given."]}, "run_times": {"this_property": ["Our DFT code, r²SCAN+U single point with Bader charges (42 atoms, 96 k-points, spin-polarised): 2.5 min on 16 vCPUs (Intel Xeon)."]}}